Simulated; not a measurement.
{"formula": "LiLa2WO6", "space_group": "P2_1/c", "property": "relaxed structure and formation energy", "method": {"name": "r²SCAN+U (U = 3 eV on W)", "program": "dft", "known_error": "On oxides and halides with a U in our tests, it missed measured formation enthalpies by 0.03 eV per atom and volumes by 1% on average. Its competing phases and elements may have used any of our builds. Put on one zero, their energies agreed within 0.13 meV per atom in nine of ten, but about one magnetic run in fifty ended in another state."}, "notes": ["The values with spin–orbit coupling rest on a further run, with no atom moved and the spins started along c. All the others leave it out.", "The hull is built from a list of measured and predicted phases of these elements, in the same method. Most of those were relaxed by a learned potential and then loosely by DFT, which in a few left the potential's cell as it was.", "The energies of the metals with a U, and of O₂, F₂ and Cl₂, each have a shift that is fitted to measured formation enthalpies.", "A label such as O1 counts that element's sites, in the structure's order.", "The formation energy is relative to bcc Li, double hcp La, W's fitted energy and O₂'s fitted energy.", "Our list of phases has no other structure of this formula, so none was compared.", "The formation energy isn't corrected for spin–orbit coupling.", "The gap in r²SCAN+U may be too narrow, but a U on Mo or W can also open a gap in a crystal that is really a metal.", "The magnetic orders were compared without spin–orbit coupling, which is strong on W, and can change which is lowest.", "r²SCAN+U can choose the wrong magnetic order, or give one to a crystal that really has none.", "A U can give moments to a compound with one d electron that really has none, as it does the metal SrVO₃, and VO₂, whose ions really pair."], "caution": "Some of these results are doubtful; see the notes after them.", "structure": {"cell": {"a": 5.643, "b": 5.664, "c": 9.716, "beta": 125.35}, "sites": [["Li", "2a", 0, 0, 0], ["La", "4e", 0.2403, 0.0546, 0.7485], ["W", "2d", 0.5, 0, 0.5], ["O", "4e", 0.1705, 0.1884, 0.4583], ["O", "4e", 0.255, 0.718, 0.4472], ["O", "4e", 0.3488, 0.0158, 0.2586]], "relaxed_in": "r²SCAN+U (U = 3 eV on W)", "before_relaxation": {"source": "a calculated one from the Alexandria database", "space_group": "P2_1/c", "cell": {"a": 5.662, "b": 5.797, "c": 9.764, "beta": 124.18}, "sites": [["Li", "2a", 0, 0, 0], ["La", "4e", 0.2328, 0.058, 0.7443], ["W", "2d", 0.5, 0, 0.5], ["O", "4e", 0.1567, 0.1883, 0.4505], ["O", "4e", 0.2637, 0.7207, 0.4443], ["O", "4e", 0.3585, 0.0332, 0.2572]]}}, "values": {"formation_energy_eV_per_atom": -3.092, "energy_above_hull_meV_per_atom": 26, "band_gap_eV": 1.66, "gap_is_direct": false, "least_direct_gap_eV": 1.79, "density_g_per_cm3": 7.4, "volume_Å3_per_atom": 12.67, "magnetic_order": "antiferromagnetic", "kind_of_order_is_decided_in_this_method": true, "net_moment_μB_per_formula_unit": 0.0, "band_gap_with_spin_orbit_eV": 1.61, "dimensions_of_bonding": 3, "is_polar": false, "nearest_neighbours_Å": {"W–O": 1.97, "Li–O": 2.12, "La–O": 2.39}, "neighbours": {"Li": "6 O (2 at 2.12, 2 at 2.16 and 2 at 2.17 Å) [LiO₆ octahedron]", "La": "8 O at 2.39 to 2.82 Å [2 more O at 3.28 to 3.31 Å]", "W": "6 O (2 at 1.97 and 4 at 1.98 Å) [WO₆ octahedron]", "O1": "1 W at 1.97 Å, 1 Li at 2.16 Å and 3 La (1 at 2.43, 1 at 2.71 and 1 at 2.72 Å)", "O2": "1 W at 1.98 Å, 1 Li at 2.17 Å and 3 La (1 at 2.44, 1 at 2.63 and 1 at 2.82 Å)", "O3": "1 W at 1.98 Å, 1 Li at 2.12 Å and 2 La at 2.39 and 2.50 Å"}, "shortest_distances_of_other_pairs_Å": {"Li–La": 3.2, "La–W": 3.22, "La–La": 3.93, "Li–W": 3.96}, "lowest_mixture_of_other_formulas": [{"formula": "Li3La3W2O12", "space_group": "Ia-3d", "share_of_atoms": 0.667, "formation_energy_eV_per_atom": -2.991, "structure_is_from": "OQMD"}, {"formula": "La6WO12", "space_group": "R-3", "share_of_atoms": 0.317, "formation_energy_eV_per_atom": -3.55, "structure_is_from": "the Materials Project"}, {"formula": "W", "share_of_atoms": 0.017}], "energy_above_that_mixture_meV_per_atom": 26}, "notes_on_the_results": {"notes": ["DFT reaches this structure both by itself and after a learned potential has taken the relaxation's first steps. No distortion of lower symmetry was looked for, except any that an order of spins or orbitals brings, so the crystal may be unstable against one.", "Through its 6 O, Li shares faces with 2 La, edges with 4 La, and corners with 2 La and 6 W. Through its 8 O, La shares faces with 1 Li and 1 W, edges with 2 Li, 4 La and 2 W, and corners with 1 Li, 6 La and 1 W. Through its 6 O, W shares faces with 2 La, edges with 4 La, and corners with 6 Li and 2 La.", "The lowest calculated mixture of competing phases rests on the fitted energy of W, with which that metal's compounds are usually off by 0.1 eV for each of its atoms, and seldom by over 0.3. Alloys and other metal-rich compounds of W are left out in r²SCAN+U, and one of them might lower the mixture.", "Occupations of the d shells' natural orbitals, out of 1 for each spin, with U = 3 eV on W: W, majority 0.93, 0.38 × 2, 0.29, 0.28 and minority 0.37 × 2, 0.27, 0.26, 0.23.", "The electrons with a U may settle in several states, and this is the lowest that a search found in this cell.", "The band gap is indirect, from the zone-boundary point k = (0.5, 0.5, 0) to the zone-boundary point k = (0.5, 0, 0). The least direct gap lies at a point near k = (0.28, 0.11, −0.5). Here k is in the reciprocal axes of the conventional cell."]}, "run_times": {"relaxation_and_ground_state": ["The learned potential PET-MAD, first guess at the structure, which DFT may not use (20 atoms): 17 s on 4 vCPUs (AMD EPYC).", "r²SCAN+U single point, 9 runs (20 atoms): from 15 s (36 k-points, light settings) to 38 s (36 k-points, spin-polarised) on 4 vCPUs (Intel Xeon), summing to 4.6 min.", "r²SCAN+U single point, 9 runs (spin-polarised): from 12 s (40 atoms, 16 k-points, light settings) to 57 s (20 atoms, 150 k-points) on 16 vCPUs (Intel Xeon), summing to 3.4 min.", "r²SCAN+U search for the lowest filling of the orbitals, 3 runs (20 atoms, 12 k-points, spin-polarised, light settings): 35 s to 6.5 min each on 4 vCPUs (Intel Xeon), summing to 12 min.", "r²SCAN+U relaxation, 2 runs (20 atoms, spin-polarised): 34 s (24 k-points, 8 steps) and 36 s (36 k-points, 9 steps) on 16 vCPUs (Intel Xeon).", "r²SCAN+U single point with band energies, 3 runs (20 atoms, spin-polarised): from 23 s (24 k-points, bands at 19 k-points) to 98 s (150 k-points, bands at 128 k-points) on 16 vCPUs (Intel Xeon), summing to 3.4 min.", "r²SCAN+U+SOC single point with band energies (20 atoms, 24 k-points, bands at 19 k-points): 37 s on 16 vCPUs (Intel Xeon).", "Together these used 3.4 vCPU-hours."]}}